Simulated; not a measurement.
{"material": "amorphous SiO₂/largely crystalline HfO₂ with an oxide layer of 75% Y and 25% Gd", "family": "dipole layers between amorphous silica and largely crystalline hafnia", "design": {"dopant": "Y", "codopant": "Gd", "share": 25}, "added_cations_1e14_per_cm2": {"Gd": 1.81, "Y": 5.44}, "method": "Learned potentials made this structure. NEP89 quenched the two films, and PET-MAD relaxed them, and then, with every mass set to 25 u, melted the middle of the stack at 5000 K, held it at 3200 K for 4.5 ps, cooled it to 1400 K in 9 ps and then to 100 K, and relaxed it. r²SCAN in VASP at 420 eV (PAW, Γ point, dipole correction) then relaxed it for up to 12 steps, towards 0.12 eV/Å. Atoms tagged 0 stayed where the potentials put them, and those tagged 2 moved as one body. A threshold shift is the vacuum step of a blank, which is the same stack with a layer of HfO₂, less this stack's. The learned potential is poor for open 4f shells, so it melted Y in place of Gd, and only the DFT relaxation tells the two apart. There Gd is trivalent, with its 4f electrons held in the core, so their levels are left out of the gap. Our DFT code has no PAW file of Eu, Gd or Yb with 4f in the core, so VASP calculated these cells. The undoped ones are our DFT code's.", "check_against_measurements": "This method missed its check: for six elements, differences between mean shifts were 0.32 V off, where 0.25 was allowed and predicting no change gives 0.44. That supports a large change's direction, and not its size. The other quantities are unchecked. Measured with Gd alone, in other stacks: about −0.35 V from a cap of unknown dose, though +0.11 V without the gate's silicon overlayer (Caraveo-Frescas et al., Applied Physics Letters, 2012). Measured with Y alone, in other stacks: −0.14 V for 0.1 nm of its oxide, and −0.22 V for 0.7 nm (Zheng et al., IEEE Transactions on Electron Devices, 2022).", "limits": "There is no silicon channel, gate metal or fixed charge, and the layer was put at the interface by hand. The potentials have no explicit long-range electrostatics. PET-MAD's energies favour large dipoles more than r²SCAN's do, so it probably exaggerates differences between layers. The slab's free faces can set its gap. The melt's height is fixed by an assumed volume for each oxide, which the added thickness mostly repeats.", "note": "This is one small glass. Its step scatters from glass to glass by 0.6 to 1.2 V, depending on the layer, so only the mean of many is a prediction. A state's shares are of its weight inside VASP's PAW spheres, and another division would give other shares.", "zero_of_the_shifts": "The blank only adds HfO₂ to HfO₂, which should shift nothing, yet its vacuum step lies 0.26 ± 0.05 V from that of the stack with no layer, for an unknown cause. So the zero of these shifts is unsure by about that much, and those from the blank were mostly more negative than the measured ones.", "threshold_shift_of_all_cells_V": {"mean": -0.417, "standard_error": 0.066, "cells": 128, "mean_from_the_stack_with_no_layer": -0.152}, "r2SCAN": {"vacuum_step_hafnia_less_silica_eV": -1.443, "slab_gap_eV": 4.462, "highest_filled_state_shares": {"O": 0.95, "Si": 0.0, "Hf": 0.05, "Gd": 0.0, "Y": 0.0}, "lowest_empty_state_shares": {"O": 0.22, "Si": 0.02, "Hf": 0.25, "Gd": 0.11, "Y": 0.4}, "threshold_shift_V": -0.247, "largest_force_left_eV_per_angstrom": 1.302, "dopants": {"Gd": {"effective_coordination_number": 5.52, "oxygen_bond_angstrom": 2.326, "share_of_its_oxygens_on_Si": 0.25, "share_of_its_oxygens_on_Hf": 0.67}, "Y": {"effective_coordination_number": 5.32, "oxygen_bond_angstrom": 2.279, "share_of_its_oxygens_on_Si": 0.56, "share_of_its_oxygens_on_Hf": 0.48}}, "Si_O_Si_bridges": 43, "oxygens_on_one_Si": 12, "O_O_bonds": 0}, "structure_from_the_learned_potentials": {"cell_angstrom": [10.5, 10.5, 29.0], "elements": "O O O O O O O O O Si O O Si Si O Si Si Si O O O O O O O Si O O O O O Si O O O O O O O O O O Si Si Si O Si O O O Si O O O Si Si O O Si Si Si O Si O Si Si O O Si O Si Si O Hf O O O O O O O Hf Hf O O O Hf Hf O Hf O O O Hf Hf O Hf O O O Hf O O O O O O Hf O O O O Hf O O Hf O Hf Hf O O O O Hf O Hf O O O O O Hf O Hf Hf O Hf Hf O Hf O Hf O O O O O Gd O O Y O Gd Y Y Y O Y O O O O O Y", "tags": "10010001001010111010110111011000110111100011001000000010111011111011000022212112122111212112221111111212121121222111112212211211122222122122212211111111111111111111", "positions_angstrom": [[2.2, 1.976, 10.305], [7.977, 2.748, 6.787], [0.426, 9.484, 7.37], [3.987, 10.424, 14.824], [2.584, 2.646, 5.66], [4.185, 0.449, 6.121], [9.515, 9.741, 5.183], [1.772, 5.875, 9.886], [2.039, 4.202, 7.686], [7.746, 1.691, 7.983], [2.703, 8.538, 13.528], [6.371, 1.012, 7.526], [3.251, 1.666, 9.117], [0.568, 9.525, 5.743], [4.985, 6.731, 12.669], [5.064, 4.428, 9.304], [2.502, 4.982, 14.416], [9.56, 9.828, 8.158], [6.68, 10.24, 10.098], [1.297, 8.131, 5.246], [7.363, 7.396, 11.87], [4.102, 0.378, 9.662], [8.597, 4.931, 5.546], [9.886, 8.157, 11.739], [7.609, 2.039, 9.622], [1.682, 1.238, 11.656], [0.085, 3.268, 6.158], [5.293, 4.285, 13.673], [5.019, 4.644, 10.956], [8.351, 9.051, 7.402], [9.152, 0.88, 7.987], [5.559, 10.349, 6.779], [2.971, 5.11, 12.786], [8.543, 6.298, 9.961], [2.138, 6.81, 7.422], [0.787, 2.208, 12.523], [9.674, 9.252, 9.604], [6.608, 1.452, 12.202], [0.857, 10.323, 11.337], [9.245, 4.48, 8.13], [2.243, 1.184, 7.812], [7.773, 6.522, 7.497], [8.828, 6.828, 11.474], [5.87, 7.998, 12.026], [9.147, 3.828, 6.622], [1.614, 5.299, 5.363], [4.658, 5.112, 12.459], [8.038, 7.598, 5.16], [1.598, 0.23, 5.41], [6.657, 4.666, 8.757], [1.607, 3.85, 6.168], [4.051, 5.562, 8.68], [10.165, 6.702, 6.526], [6.602, 9.758, 5.639], [7.386, 0.981, 10.889], [1.216, 6.734, 6.087], [1.467, 0.253, 14.621], [2.87, 3.537, 15.077], [5.235, 9.713, 9.595], [2.69, 1.112, 6.243], [9.811, 5.477, 14.681], [9.575, 5.53, 16.329], [9.903, 9.695, 11.11], [5.068, 8.452, 10.657], [2.716, 10.14, 13.761], [8.066, 5.465, 8.677], [4.348, 2.939, 8.979], [8.787, 0.293, 11.523], [8.619, 6.443, 6.124], [5.19, 9.317, 8.011], [2.451, 5.576, 8.434], [8.099, 9.102, 5.79], [5.518, 3.884, 22.022], [4.049, 7.384, 23.41], [2.753, 2.137, 23.785], [4.17, 5.603, 19.863], [5.195, 9.134, 23.835], [9.465, 9.116, 20.1], [9.406, 2.109, 20.026], [8.048, 3.885, 21.832], [6.863, 5.609, 20.174], [6.635, 5.634, 22.313], [1.384, 2.137, 22.31], [1.645, 2.08, 20.137], [8.159, 1.491, 15.017], [0.567, 2.088, 16.351], [1.386, 9.136, 22.307], [4.867, 4.24, 15.703], [10.446, 2.134, 23.836], [3.056, 0.421, 19.668], [6.893, 9.126, 20.069], [2.754, 9.139, 23.782], [2.752, 5.64, 23.784], [4.048, 0.384, 23.412], [8.283, 3.832, 19.741], [1.628, 3.786, 18.201], [2.943, 3.938, 19.683], [3.54, 5.958, 15.222], [8.938, 6.786, 14.325], [4.302, 0.528, 17.84], [5.67, 9.129, 18.265], [2.798, 7.386, 21.825], [1.676, 9.196, 20.177], [5.193, 5.633, 23.835], [4.38, 4.03, 17.769], [8.003, 5.637, 23.789], [6.856, 2.112, 20.136], [5.633, 2.096, 18.368], [0.268, 3.886, 22.023], [6.89, 3.818, 18.228], [0.269, 7.386, 22.022], [10.447, 9.136, 23.835], [9.299, 7.385, 23.415], [9.47, 7.782, 17.911], [4.45, 7.345, 18.042], [5.653, 5.665, 18.5], [9.42, 3.548, 18.009], [0.339, 9.182, 18.612], [4.047, 3.883, 23.413], [8.049, 0.386, 21.831], [9.659, 0.326, 18.2], [8.005, 2.138, 23.79], [8.05, 7.384, 21.831], [0.309, 2.1, 18.432], [1.686, 5.66, 20.139], [6.636, 2.136, 22.315], [4.176, 9.201, 19.721], [6.128, 8.768, 16.201], [1.621, 7.552, 18.171], [2.798, 0.386, 21.826], [5.52, 0.386, 22.023], [9.301, 0.384, 23.414], [0.27, 0.386, 22.019], [1.384, 5.637, 22.309], [3.023, 7.395, 19.626], [5.195, 2.135, 23.84], [6.636, 9.135, 22.312], [8.256, 0.386, 19.723], [5.522, 7.385, 22.022], [9.298, 3.885, 23.416], [8.004, 9.138, 23.788], [8.321, 7.415, 19.751], [2.796, 3.886, 21.828], [10.446, 5.636, 23.837], [9.346, 5.641, 19.722], [5.748, 2.451, 16.02], [9.333, 3.946, 14.412], [0.356, 5.65, 18.172], [6.365, 5.49, 16.243], [1.715, 0.352, 18.102], [10.237, 1.826, 14.348], [6.85, 0.429, 18.196], [6.286, 0.762, 14.221], [7.955, 7.29, 16.236], [8.1, 3.434, 16.233], [4.506, 8.054, 14.82], [0.976, 5.558, 14.32], [1.281, 6.489, 11.829], [4.171, 2.216, 19.765], [9.823, 5.719, 12.076], [6.95, 7.323, 18.258], [5.851, 9.056, 13.254], [2.966, 0.602, 12.469], [2.622, 1.324, 16.213]]}, "structure_after_r2SCAN": {"cell_angstrom": [10.5, 10.5, 29.0], "elements": "O O O O O O O O O Si O O Si Si O Si Si Si O O O O O O O Si O O O O O Si O O O O O O O O O O Si Si Si O Si O O O Si O O O Si Si O O Si Si Si O Si O Si Si O O Si O Si Si O Hf O O O O O O O Hf Hf O O O Hf Hf O Hf O O O Hf Hf O Hf O O O Hf O O O O O O Hf O O O O Hf O O Hf O Hf Hf O O O O Hf O Hf O O O O O Hf O Hf Hf O Hf Hf O Hf O Hf O O O O O Gd O O Y O Gd Y Y Y O Y O O O O O Y", "tags": "10010001001010111010110111011000110111100011001000000010111011111011000022212112122111212112221111111212121121222111112212211211122222122122212211111111111111111111", "positions_angstrom": [[2.22, 2.072, 10.228], [7.977, 2.748, 6.787], [0.426, 9.484, 7.37], [3.435, 10.016, 14.612], [2.584, 2.646, 5.66], [4.185, 0.449, 6.121], [9.515, 9.741, 5.183], [1.732, 5.902, 9.828], [2.039, 4.202, 7.686], [7.746, 1.691, 7.983], [2.34, 8.287, 12.975], [6.371, 1.012, 7.526], [3.261, 1.715, 9.047], [0.568, 9.525, 5.743], [4.811, 6.647, 12.39], [5.07, 4.389, 9.173], [2.196, 4.788, 13.976], [9.56, 9.828, 8.158], [6.6, 10.183, 10.092], [1.297, 8.131, 5.246], [7.133, 7.654, 11.443], [4.093, 0.453, 9.626], [8.597, 4.931, 5.546], [9.738, 8.18, 11.794], [7.582, 1.999, 9.625], [1.617, 1.272, 11.5], [0.085, 3.268, 6.158], [5.176, 4.21, 13.351], [4.987, 4.477, 10.791], [8.351, 9.051, 7.402], [9.152, 0.88, 7.987], [5.559, 10.349, 6.779], [2.811, 5.002, 12.422], [8.447, 6.095, 10.122], [2.138, 6.81, 7.422], [0.716, 2.25, 12.342], [9.525, 9.205, 9.597], [6.425, 1.435, 12.118], [0.719, 10.395, 11.15], [9.245, 4.48, 8.13], [2.243, 1.184, 7.812], [7.773, 6.522, 7.497], [8.574, 6.838, 11.634], [5.622, 7.986, 11.807], [9.147, 3.828, 6.622], [1.614, 5.299, 5.363], [4.5, 5.053, 12.182], [8.038, 7.598, 5.16], [1.598, 0.23, 5.41], [6.657, 4.666, 8.757], [1.607, 3.85, 6.168], [4.051, 5.562, 8.68], [10.165, 6.702, 6.526], [6.602, 9.758, 5.639], [7.257, 0.943, 10.87], [1.216, 6.734, 6.087], [0.972, -0.062, 14.118], [2.715, 3.368, 14.595], [5.138, 9.734, 9.563], [2.69, 1.112, 6.243], [9.466, 5.308, 13.746], [9.115, 5.615, 15.415], [9.778, 9.669, 11.087], [4.751, 8.49, 10.521], [2.313, 9.852, 13.397], [8.066, 5.465, 8.677], [4.362, 2.933, 8.762], [8.67, 0.271, 11.588], [8.619, 6.443, 6.124], [5.19, 9.317, 8.011], [2.451, 5.576, 8.434], [8.099, 9.102, 5.79], [5.235, 3.99, 21.259], [3.765, 7.491, 22.646], [2.469, 2.244, 23.021], [3.866, 5.793, 19.125], [4.912, 9.24, 23.072], [9.183, 9.19, 19.325], [9.116, 2.232, 19.266], [7.764, 3.992, 21.069], [6.602, 5.712, 19.444], [6.351, 5.74, 21.55], [1.101, 2.244, 21.546], [1.345, 2.179, 19.401], [7.927, 1.356, 14.703], [0.274, 2.082, 15.668], [1.102, 9.242, 21.544], [4.562, 4.222, 15.242], [10.163, 2.24, 23.073], [2.768, 0.508, 18.97], [6.622, 9.241, 19.363], [2.47, 9.245, 23.019], [2.468, 5.747, 23.02], [3.765, 0.491, 22.649], [8.015, 3.964, 18.985], [1.373, 3.852, 17.445], [2.657, 4.057, 18.949], [3.159, 5.796, 14.844], [8.186, 6.486, 13.368], [4.072, 0.576, 17.254], [5.389, 9.319, 17.655], [2.515, 7.492, 21.062], [1.361, 9.266, 19.426], [4.91, 5.74, 23.072], [4.129, 4.08, 17.268], [7.719, 5.744, 23.026], [6.593, 2.268, 19.425], [5.329, 2.212, 17.779], [-0.015, 3.993, 21.26], [6.623, 3.97, 17.478], [-0.014, 7.493, 21.259], [10.163, 9.242, 23.072], [9.016, 7.492, 22.652], [9.169, 7.869, 17.094], [4.158, 7.535, 17.246], [5.376, 5.82, 17.816], [9.178, 3.669, 17.257], [0.051, 9.265, 17.836], [3.764, 3.99, 22.65], [7.765, 0.492, 21.067], [9.399, 0.426, 17.495], [7.721, 2.244, 23.027], [7.766, 7.491, 21.068], [0.043, 2.196, 17.715], [1.395, 5.761, 19.364], [6.352, 2.243, 21.552], [3.871, 9.264, 19.077], [5.925, 9.019, 15.662], [1.331, 7.663, 17.39], [2.515, 0.493, 21.063], [5.237, 0.493, 21.26], [9.018, 0.491, 22.65], [-0.014, 0.492, 21.256], [1.1, 5.744, 21.546], [2.691, 7.511, 18.882], [4.912, 2.241, 23.076], [6.353, 9.242, 21.549], [8.015, 0.495, 18.993], [5.239, 7.491, 21.258], [9.015, 3.992, 22.653], [7.72, 9.245, 23.024], [8.065, 7.507, 19.007], [2.512, 3.993, 21.065], [10.162, 5.743, 23.074], [9.063, 5.756, 18.88], [5.456, 2.446, 15.517], [8.934, 3.763, 13.699], [0.065, 5.721, 17.276], [5.809, 5.804, 15.648], [1.433, 0.419, 17.425], [9.871, 1.63, 13.753], [6.586, 0.563, 17.55], [6.007, 0.552, 14.11], [7.576, 7.34, 15.518], [7.817, 3.353, 15.531], [4.211, 7.866, 14.662], [0.692, 5.332, 13.99], [1.303, 6.713, 11.663], [3.852, 2.293, 19.125], [9.872, 5.721, 12.045], [6.664, 7.44, 17.576], [5.534, 8.957, 13.081], [2.805, 0.513, 12.345], [2.279, 1.247, 15.538]]}, "run_times": ["melt and quench of 2 cells with the learned potential PET-MAD, 64 runs (164 atoms): 2,762 to 4,802 s each on 4 vCPUs (AMD EPYC, Intel Xeon).", "r²SCAN relaxation in VASP, 128 runs (164 atoms): 996 to 7,577 s each on 16 vCPUs (AMD EPYC, Intel Xeon).", "HSE06 single point in VASP, 4 runs (164 atoms): 1,537 to 2,194 s each on 16 vCPUs (AMD EPYC, Intel Xeon)."]}